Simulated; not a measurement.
{"formula": "Na5Al3F14", "space_group": "P4/mnc", "property": "surface energy and band edges", "of": {"face": "(1 0 1)", "terminations": ["F, with F at 0.21 Å, F at 0.69 Å, Na at 0.97 Å, NaAl at 1.15 Å, Na at 1.32 Å, F at 1.61 Å, F at 2.08 Å, F at 2.30 Å, F at 2.61 Å, F at 3.04 Å and F at 3.61 Å beneath it as cut", "F, with F at 0.43 Å and F at 1.01 Å beneath it as cut"]}, "method": {"name": "r²SCAN on a slab, with HSE06 for the band edges that are marked so", "program": "dft", "known_error": "In our tests on ten faces, ionisation energies were on average 0.4 eV off in HSE06 and 0.8 in r²SCAN, and up to 1.1 and 1.7 too low (MgO), and seven faces' affinities 0.3 and 0.4 eV off on average, and up to 0.9 and 1.2; the surface energy is untested."}, "notes": ["The band edges are the crystal's own, and leave out the face's states in the gap, which either side may hold.", "The cut breaks 16.1 Na–F (2.24 to 2.80 Å) and 4.6 Al–F (1.80 to 1.83 Å) bonds per nm², for the two new faces together.", "The slab's two sides differ, so its energy and stress are their means, and any pair of numbers is in the order of the terminations.", "The slab is bare and stoichiometric. A learned potential (PET-OMat) chose its cut and starting positions, from which r²SCAN relaxed it, with its middle held. A reconstruction may have been missed.", "The remaining notes are on the crystal's structure and ground state.", "The gap of a halide in r²SCAN is typically 25 to 35% too narrow, by our tests."], "caution": "Some of these results are doubtful; see the notes after them.", "values": {"mean_surface_energy_J_per_m2": 0.64, "ionisation_energy_eV": [9.37, 9.4], "electron_affinity_eV": [1.57, 1.59], "ionisation_energy_hse06_eV": [10.51, 10.52], "electron_affinity_hse06_eV": [1.33, 1.34], "filled_surface_states_above_valence_top_eV": 1.75, "empty_surface_states_below_conduction_bottom_eV": 0.15, "mean_tensile_surface_stress_averaged_over_directions_N_per_m": 0.7, "outer_atoms_move_out_from_slab_middle_A": [{"F": -0.42}, {"F": -0.15}]}, "structure": {"cell": {"a": 6.952, "c": 10.375}, "sites": [["Na", "2a", 0, 0, 0], ["Na", "8g", 0.2199, 0.7199, 0.25], ["Al", "2b", 0, 0, 0.5], ["Al", "4c", 0, 0.5, 0], ["F", "4e", 0, 0, 0.3272], ["F", "8h", 0.2522, 0.5735, 0], ["F", "16i", 0.0413, 0.3197, 0.1207]], "relaxed_in": "r²SCAN", "starting_structure": "a measured one from the Crystallography Open Database", "slab": {"atoms": 132, "thickness_A": 17.3, "surface_cell": {"a": 6.95, "b": 12.49, "gamma": 90.0}}}, "ground_state": {"method": "r²SCAN", "program": "dft", "energy_above_hull_meV_per_atom": 0, "magnetic_order": "none"}, "notes_on_the_results": {"notes": ["Relaxing moves F atoms by up to 1.5 Å, so the values are of a face that has rearranged, and may no longer end as it was cut.", "The gap is wider than any in our tests, so the band edges may be off by more than in those."]}, "run_times": {"this_property": ["The learned potential PET-OMat, first guess at the structure, which DFT may not use (44 atoms): 15 s on 4 vCPUs (AMD EPYC).", "The learned potential PET-OMat, screening and relaxations of candidate slabs, 4 runs: from 6.1 min (at most 128 atoms, 1 face) to 20 min (at most 200 atoms, 9 faces) on 16 vCPUs (AMD EPYC), summing to 39 min.", "r²SCAN single point, 11 runs (cell with vacuum): from 15 s (88 atoms, 2 k-points) to 80 s (132 atoms, 6 k-points) on 16 vCPUs (Intel Xeon), summing to 8.2 min.", "r²SCAN single point, 5 runs (44 atoms): from 18 s (3×3×3 k-mesh) to 38 s (9 k-points, cell with vacuum) on 4 vCPUs (Intel Xeon), summing to 2.4 min.", "r²SCAN relaxation in a fixed cell, 8 runs (cell with vacuum): from 31 s (44 atoms, 9 k-points, 5 steps) to 1.9 min (132 atoms, 6 k-points, 6 steps) on 16 vCPUs (Intel Xeon), summing to 9.0 min.", "r²SCAN single point with band energies, 4 runs (cell with vacuum): from 51 s (88 atoms, 9 k-points, bands at 16 k-points) to 2.5 min (132 atoms, 6 k-points, bands at 14 k-points) on 16 vCPUs (Intel Xeon), summing to 6.7 min.", "r²SCAN single point with band energies (44 atoms, 18 k-points, bands at 1 k-point): 19 s on 4 vCPUs (Intel Xeon).", "HSE06 single point with band energies (44 atoms, 18 k-points, bands at 1 k-point): 39 s on 16 vCPUs (Intel Xeon).", "HSE06 single point, 4 runs (cell with vacuum): from 47 s (44 atoms, 4 k-points) to 2.7 min (88 atoms, 4 k-points) on 16 vCPUs (Intel Xeon), summing to 6.6 min.", "Together these used 19 vCPU-hours.", "These runs were for 4 cuts of its faces together."]}}